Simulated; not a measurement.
{"formula": "CNS2F5", "space_group": "P-1", "property": "band gap", "method": {"name": "HSE06, without phonons or spin–orbit coupling, but for the values that name the coupling", "program": "dft", "known_error": "In our tests on crystals of molecules or rare-gas atoms, HSE06's gap was 2 to 4.6 eV narrower than our G₀W₀'s and 3.8 narrower than one measured band gap, though 0.3 above one edge of absorption."}, "notes": ["HSE06's band edges were sought on its k-mesh, at points where the ground state's bands lie at or near their edges, and where its own levels pointed to a narrower gap. So a place that symmetry doesn't fix is usually taken from those bands, and is only rough.", "Coordinates of k are in the reciprocal axes of the conventional cell."], "structure": {"cell": {"a": 4.703, "b": 7.211, "c": 7.713, "alpha": 97.23, "beta": 90.16, "gamma": 89.9}, "sites": [["C", "2i", 0.1287, 0.4889, 0.2179], ["N", "2i", 0.2442, 0.6072, 0.1427], ["S", "2i", 0.0235, 0.6726, 0.7064], ["S", "2i", 0.3906, 0.811, 0.228], ["F", "2i", 0.1283, 0.8641, 0.3559], ["F", "2i", 0.2414, 0.9133, 0.0826], ["F", "2i", 0.3415, 0.2315, 0.8941], ["F", "2i", 0.4528, 0.2819, 0.6204], ["F", "2i", 0.4671, -0.0045, 0.6968]], "relaxed_in": "r²SCAN+rVV10", "starting_structure": "a measured one from the Crystallography Open Database"}, "values": {"band_gap_eV": 4.45, "gap_type": "indirect", "valence_top_at": "near k = (0.1, 0.47, −0.22)", "conduction_bottom_at": "near k = (0.21, 0.23, 0.17)", "least_direct_gap_eV": 4.52, "least_direct_gap_at": "near k = (0.12, 0.3, 0.17)", "band_gap_with_spin_orbit_eV": 4.45}, "ground_state": {"method": "r²SCAN+rVV10", "program": "dft", "energy_above_hull_meV_per_atom": 324, "band_gap_eV": 3.53, "magnetic_order": "none"}, "notes_on_the_results": {"notes": ["Spin–orbit coupling doesn't change the gap in r²SCAN on this structure, and so is taken not to change HSE06's.", "The remaining notes are on the crystal's structure and ground state.", "Its volume ends 8% smaller than in the measured structure from which it began. The calculation leaves out thermal and zero-point expansion."]}, "run_times": {"this_property": ["HSE06 single point with band energies (18 atoms, 24 k-points, bands at 7 k-points): 12 s on 16 vCPUs (AMD EPYC).", "r²SCAN single point (18 atoms, 36 k-points): 7 s on 4 vCPUs (Intel Xeon 6975P-C).", "r²SCAN single point (18 atoms, 150 k-points): 23 s on 4 vCPUs (Intel Xeon 6975P-C).", "r²SCAN single point with band energies, 2 runs (18 atoms, 36 k-points): 11 s (bands at 156 k-points) and 20 s (bands at 45 k-points) on 4 vCPUs.", "r²SCAN+SOC single point with band energies (18 atoms, 36 k-points, with a search for the band edges over many further k-points): 15 s on 16 vCPUs (Intel Xeon).", "Together these used 11 vCPU-minutes.", "Of these, the runs added for a study of the band edges with spin–orbit coupling (methods run: r²SCAN, r²SCAN+SOC) used 8.1 vCPU-minutes.", "A calculation may also rest on runs that weren't added for it."]}}